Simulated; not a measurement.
{"series": "recombinative desorption, as the site changes (reaction: H* + H* → H₂(g); crystal: Si; face: (001)-2×1; cover of the other sites: H; a guest atom: with one Ge atom in the nearest like top site that isn't bonded to the site)", "what_changes": "the site", "about": "These values are gathered from the members' own records, and the series may have further members that aren't given here. A pair of members is compared in the methods that have both. The methods disagree on it if two put it in opposite orders, each by more than any stated margin, and it's otherwise too close to tell if one is within that margin. Signs are counted likewise. A percentage is null where the mean size is within the margin. Agreement between methods doesn't show that they're right.", "quantities": [{"quantity": "the barrier from the lowest earlier minimum on the surface to the saddle, in eV", "methods_and_checks": [{"for": ["at neighbouring atoms of two dimers in one row (Si–H and Si–H)"], "about": "Plane-wave PAW DFT on slabs in the DFT code, with no zero-point terms. A learned potential proposed the structures, r²SCAN+rVV10 converged them, and any other method is a single point on those. This sort of step missed our check against measurements. Against 6 measured barriers to the desorption of H₂ from Si, Ge and diamond, and of HCl and HBr from Ge, with zero-point terms added and the lowest of our mechanisms for each, r²SCAN+rVV10 was off by 0.33 eV on average (15% of their mean size), and too high in 4. On the same structures the error was 0.34 eV (15%) in HSE06-D3(BJ), 0.43 eV (19%) in rev-vdW-DF2, 0.49 eV (21%) in RPBE. Of 8 differences over 0.3 eV between those cases, r²SCAN+rVV10 had the right sign in 8, and was off by 0.63 eV (39%) on average. Most of the references rest on desorption peaks with an assumed prefactor, and are uncertain by about 15%. The largest misses, on diamond, are each for one mechanism. RPBE has no dispersion term, so can put a state that dispersion binds, as it does a large adsorbed molecule, far too high. The methods' agreement is therefore also counted without it."}, {"for": ["at the two atoms of one dimer (Si–H and Si–H)"], "about": "Plane-wave PAW DFT on slabs in the DFT code, with no zero-point terms. A learned potential proposed the structures, r²SCAN+rVV10 converged them, and any other method is a single point on those. This sort of step missed our check against measurements. Against 6 measured barriers to the desorption of H₂ from Si, Ge and diamond, and of HCl and HBr from Ge, with zero-point terms added and the lowest of our mechanisms for each, r²SCAN+rVV10 was off by 0.33 eV on average (15% of their mean size), and too high in 4. On the same structures the error was 0.34 eV (15%) in HSE06-D3(BJ), 0.43 eV (19%) in rev-vdW-DF2, 0.49 eV (21%) in RPBE. Of 8 differences over 0.3 eV between those cases, r²SCAN+rVV10 had the right sign in 8, and was off by 0.63 eV (39%) on average. Most of the references rest on desorption peaks with an assumed prefactor, and are uncertain by about 15%. The largest misses, on diamond, are each for one mechanism. RPBE has no dispersion term, so can put a state that dispersion binds, as it does a large adsorbed molecule, far too high. The methods' agreement is therefore also counted without it. A value “on a cluster” is a hybrid's on the slab, corrected to the named method on a cluster that is cut from it, and so isn't independent of that hybrid's."}], "members": [{"member": "at neighbouring atoms of two dimers in one row (Si–H and Si–H)", "r²SCAN+rVV10": 2.33, "HSE06-D3(BJ)": 2.31, "rev-vdW-DF2": 2.08, "RPBE": 2.12, "ωB97M-V": 2.84}, {"member": "at the two atoms of one dimer (Si–H and Si–H)", "r²SCAN+rVV10": 2.68, "CCSD(T) on a cluster": 2.88, "HSE06-D3(BJ)": 2.65, "rev-vdW-DF2": 2.52, "RPBE": 2.53, "ωB97M-V on a cluster": 2.86}], "agreement": {"margin": 0.03, "all methods but RPBE and CCSD(T) on a cluster and ωB97M-V on a cluster": {"on_each_member's_sign": {"agree": 2, "disagree": 0}, "on_each_pair's_order": {"agree": 1, "disagree": 0}}, "all methods": {"on_each_member's_sign": {"agree": 2, "disagree": 0}, "on_each_pair's_order": {"agree": 1, "disagree": 0}}, "HSE06-D3(BJ) against r²SCAN+rVV10": {"on_each_member's_sign": {"agree": 2, "disagree": 0}, "on_each_pair's_order": {"agree": 1, "disagree": 0}, "mean_difference": -0.025, "mean_absolute_difference_as_percent_of_the_mean_size": 1.0, "mean_absolute_difference_in_changes_between_members_as_percent_of_their_mean_size": 2.9}, "rev-vdW-DF2 against r²SCAN+rVV10": {"on_each_member's_sign": {"agree": 2, "disagree": 0}, "on_each_pair's_order": {"agree": 1, "disagree": 0}, "mean_difference": -0.205, "mean_absolute_difference_as_percent_of_the_mean_size": 8.2, "mean_absolute_difference_in_changes_between_members_as_percent_of_their_mean_size": 25.7}, "RPBE against r²SCAN+rVV10": {"on_each_member's_sign": {"agree": 2, "disagree": 0}, "on_each_pair's_order": {"agree": 1, "disagree": 0}, "mean_difference": -0.18, "mean_absolute_difference_as_percent_of_the_mean_size": 7.2, "mean_absolute_difference_in_changes_between_members_as_percent_of_their_mean_size": 17.1}}}, {"quantity": "the largest rise on the whole way from the reactants to the products, any desorption included, in eV", "methods_and_checks": [{"for": ["at neighbouring atoms of two dimers in one row (Si–H and Si–H)"], "about": "Plane-wave PAW DFT on slabs in the DFT code, with no zero-point terms. A learned potential proposed the structures, r²SCAN+rVV10 converged them, and any other method is a single point on those. This sort of step missed our check against measurements. Against 6 measured barriers to the desorption of H₂ from Si, Ge and diamond, and of HCl and HBr from Ge, with zero-point terms added and the lowest of our mechanisms for each, r²SCAN+rVV10 was off by 0.33 eV on average (15% of their mean size), and too high in 4. On the same structures the error was 0.34 eV (15%) in HSE06-D3(BJ), 0.43 eV (19%) in rev-vdW-DF2, 0.49 eV (21%) in RPBE. Of 8 differences over 0.3 eV between those cases, r²SCAN+rVV10 had the right sign in 8, and was off by 0.63 eV (39%) on average. Most of the references rest on desorption peaks with an assumed prefactor, and are uncertain by about 15%. The largest misses, on diamond, are each for one mechanism. RPBE has no dispersion term, so can put a state that dispersion binds, as it does a large adsorbed molecule, far too high. The methods' agreement is therefore also counted without it."}, {"for": ["at the two atoms of one dimer (Si–H and Si–H)"], "about": "Plane-wave PAW DFT on slabs in the DFT code, with no zero-point terms. A learned potential proposed the structures, r²SCAN+rVV10 converged them, and any other method is a single point on those. This sort of step missed our check against measurements. Against 6 measured barriers to the desorption of H₂ from Si, Ge and diamond, and of HCl and HBr from Ge, with zero-point terms added and the lowest of our mechanisms for each, r²SCAN+rVV10 was off by 0.33 eV on average (15% of their mean size), and too high in 4. On the same structures the error was 0.34 eV (15%) in HSE06-D3(BJ), 0.43 eV (19%) in rev-vdW-DF2, 0.49 eV (21%) in RPBE. Of 8 differences over 0.3 eV between those cases, r²SCAN+rVV10 had the right sign in 8, and was off by 0.63 eV (39%) on average. Most of the references rest on desorption peaks with an assumed prefactor, and are uncertain by about 15%. The largest misses, on diamond, are each for one mechanism. RPBE has no dispersion term, so can put a state that dispersion binds, as it does a large adsorbed molecule, far too high. The methods' agreement is therefore also counted without it. A value “on a cluster” is a hybrid's on the slab, corrected to the named method on a cluster that is cut from it, and so isn't independent of that hybrid's."}], "members": [{"member": "at neighbouring atoms of two dimers in one row (Si–H and Si–H)", "r²SCAN+rVV10": 2.33, "HSE06-D3(BJ)": 2.33, "rev-vdW-DF2": 2.24, "RPBE": 2.12, "ωB97M-V": 2.84}, {"member": "at the two atoms of one dimer (Si–H and Si–H)", "r²SCAN+rVV10": 2.68, "CCSD(T) on a cluster": 2.88, "HSE06-D3(BJ)": 2.65, "rev-vdW-DF2": 2.52, "RPBE": 2.53, "ωB97M-V on a cluster": 2.86}], "agreement": {"margin": 0.03, "all methods but RPBE and CCSD(T) on a cluster and ωB97M-V on a cluster": {"on_each_member's_sign": {"agree": 2, "disagree": 0}, "on_each_pair's_order": {"agree": 1, "disagree": 0}}, "all methods": {"on_each_member's_sign": {"agree": 2, "disagree": 0}, "on_each_pair's_order": {"agree": 1, "disagree": 0}}, "HSE06-D3(BJ) against r²SCAN+rVV10": {"on_each_member's_sign": {"agree": 2, "disagree": 0}, "on_each_pair's_order": {"agree": 1, "disagree": 0}, "mean_difference": -0.015, "mean_absolute_difference_as_percent_of_the_mean_size": 0.6, "mean_absolute_difference_in_changes_between_members_as_percent_of_their_mean_size": 8.6}, "rev-vdW-DF2 against r²SCAN+rVV10": {"on_each_member's_sign": {"agree": 2, "disagree": 0}, "on_each_pair's_order": {"agree": 1, "disagree": 0}, "mean_difference": -0.125, "mean_absolute_difference_as_percent_of_the_mean_size": 5.0, "mean_absolute_difference_in_changes_between_members_as_percent_of_their_mean_size": 20.0}, "RPBE against r²SCAN+rVV10": {"on_each_member's_sign": {"agree": 2, "disagree": 0}, "on_each_pair's_order": {"agree": 1, "disagree": 0}, "mean_difference": -0.18, "mean_absolute_difference_as_percent_of_the_mean_size": 7.2, "mean_absolute_difference_in_changes_between_members_as_percent_of_their_mean_size": 17.1}}}, {"quantity": "the reaction energy, in eV", "methods_and_checks": [{"for": ["at neighbouring atoms of two dimers in one row (Si–H and Si–H)"], "about": "Plane-wave PAW DFT on slabs in the DFT code, with no zero-point terms. A learned potential proposed the structures, r²SCAN+rVV10 converged them, and any other method is a single point on those. This sort of step missed our check against measurements. Against 6 measured barriers to the desorption of H₂ from Si, Ge and diamond, and of HCl and HBr from Ge, with zero-point terms added and the lowest of our mechanisms for each, r²SCAN+rVV10 was off by 0.33 eV on average (15% of their mean size), and too high in 4. On the same structures the error was 0.34 eV (15%) in HSE06-D3(BJ), 0.43 eV (19%) in rev-vdW-DF2, 0.49 eV (21%) in RPBE. Of 8 differences over 0.3 eV between those cases, r²SCAN+rVV10 had the right sign in 8, and was off by 0.63 eV (39%) on average. Most of the references rest on desorption peaks with an assumed prefactor, and are uncertain by about 15%. The largest misses, on diamond, are each for one mechanism. RPBE has no dispersion term, so can put a state that dispersion binds, as it does a large adsorbed molecule, far too high. The methods' agreement is therefore also counted without it."}, {"for": ["at the two atoms of one dimer (Si–H and Si–H)"], "about": "Plane-wave PAW DFT on slabs in the DFT code, with no zero-point terms. A learned potential proposed the structures, r²SCAN+rVV10 converged them, and any other method is a single point on those. This sort of step missed our check against measurements. Against 6 measured barriers to the desorption of H₂ from Si, Ge and diamond, and of HCl and HBr from Ge, with zero-point terms added and the lowest of our mechanisms for each, r²SCAN+rVV10 was off by 0.33 eV on average (15% of their mean size), and too high in 4. On the same structures the error was 0.34 eV (15%) in HSE06-D3(BJ), 0.43 eV (19%) in rev-vdW-DF2, 0.49 eV (21%) in RPBE. Of 8 differences over 0.3 eV between those cases, r²SCAN+rVV10 had the right sign in 8, and was off by 0.63 eV (39%) on average. Most of the references rest on desorption peaks with an assumed prefactor, and are uncertain by about 15%. The largest misses, on diamond, are each for one mechanism. RPBE has no dispersion term, so can put a state that dispersion binds, as it does a large adsorbed molecule, far too high. The methods' agreement is therefore also counted without it. A value “on a cluster” is a hybrid's on the slab, corrected to the named method on a cluster that is cut from it, and so isn't independent of that hybrid's."}], "members": [{"member": "at neighbouring atoms of two dimers in one row (Si–H and Si–H)", "r²SCAN+rVV10": 2.31, "HSE06-D3(BJ)": 2.33, "rev-vdW-DF2": 2.24, "RPBE": 2.09, "ωB97M-V": 2.71}, {"member": "at the two atoms of one dimer (Si–H and Si–H)", "r²SCAN+rVV10": 2.22, "CCSD(T) on a cluster": 2.19, "HSE06-D3(BJ)": 2.2, "rev-vdW-DF2": 1.96, "RPBE": 1.84, "ωB97M-V on a cluster": 2.3}], "agreement": {"margin": 0.03, "all methods but RPBE and CCSD(T) on a cluster and ωB97M-V on a cluster": {"on_each_member's_sign": {"agree": 2, "disagree": 0}, "on_each_pair's_order": {"agree": 1, "disagree": 0}}, "all methods": {"on_each_member's_sign": {"agree": 2, "disagree": 0}, "on_each_pair's_order": {"agree": 1, "disagree": 0}}, "HSE06-D3(BJ) against r²SCAN+rVV10": {"on_each_member's_sign": {"agree": 2, "disagree": 0}, "on_each_pair's_order": {"agree": 1, "disagree": 0}, "mean_difference": 0.0, "mean_absolute_difference_as_percent_of_the_mean_size": 0.9, "mean_absolute_difference_in_changes_between_members_as_percent_of_their_mean_size": 44.4}, "rev-vdW-DF2 against r²SCAN+rVV10": {"on_each_member's_sign": {"agree": 2, "disagree": 0}, "on_each_pair's_order": {"agree": 1, "disagree": 0}, "mean_difference": -0.165, "mean_absolute_difference_as_percent_of_the_mean_size": 7.3, "mean_absolute_difference_in_changes_between_members_as_percent_of_their_mean_size": 211.1}, "RPBE against r²SCAN+rVV10": {"on_each_member's_sign": {"agree": 2, "disagree": 0}, "on_each_pair's_order": {"agree": 1, "disagree": 0}, "mean_difference": -0.3, "mean_absolute_difference_as_percent_of_the_mean_size": 13.2, "mean_absolute_difference_in_changes_between_members_as_percent_of_their_mean_size": 177.8}}}]}